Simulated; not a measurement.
{"formula": "K6O2IBr", "space_group": "P4/mmm", "property": "relaxed structure and formation energy", "method": {"name": "r²SCAN+rVV10", "program": "dft"}, "notes": ["A learned potential took the relaxation's first steps, and DFT finished it. No distortion of lower symmetry was looked for, except any that an order of spins or orbitals brings, so the crystal may be unstable against one.", "The values with spin–orbit coupling rest on a further run, with no atom moved. All the others leave it out.", "The hull is built from a list of measured and predicted phases of these elements, in the same method. Most of those were relaxed by a learned potential and then loosely by DFT, which in a few left the potential's cell as it was.", "A label such as K1 counts that element's sites, in the structure's order.", "The formation energy is relative to bcc K, O₂ molecules, solid I₂ and solid Br₂.", "Our list of phases has no other structure of this formula, so none was compared.", "The gap in r²SCAN+rVV10 is typically 20 to 30% too narrow, by our tests."], "values": {"formation_energy_eV_per_atom": -1.481, "energy_above_hull_meV_per_atom": 2, "cohesive_energy_eV_per_atom": 2.9, "band_gap_eV": 1.44, "gap_is_direct": true, "least_direct_gap_eV": 1.44, "density_g_per_cm3": 2.8, "volume_Å3_per_atom": 28.1, "magnetic_order": "none", "formation_energy_with_spin_orbit_eV_per_atom": -1.477, "band_gap_with_spin_orbit_eV": 1.43, "least_direct_gap_with_spin_orbit_eV": 1.43, "dimensions_of_bonding": 3, "is_polar": false, "nearest_neighbours_Å": {"K–O": 2.6, "K–Br": 3.64, "K–I": 3.68}, "neighbours": {"K1": "2 O at 2.60 Å (180° apart), 8 K at 3.68 Å, 2 I at 3.68 Å and 2 Br at 3.68 Å [KO₂I₂Br₂ octahedron]", "K2": "2 O at 2.60 Å (178° apart), 8 K (2 at 3.60, 4 at 3.68 and 2 at 3.75 Å), 2 Br at 3.64 Å and 2 I at 3.71 Å [KO₂Br₂I₂ octahedron]", "O": "6 K at 2.60 Å", "I": "12 K (4 at 3.68 and 8 at 3.71 Å)", "Br": "12 K (8 at 3.64 and 4 at 3.68 Å)"}, "lowest_mixture_of_other_formulas": [{"formula": "K3OI", "space_group": "Pm-3m", "share_of_atoms": 0.5, "formation_energy_eV_per_atom": -1.441, "structure_is_from": "the Materials Project"}, {"formula": "K6OBr4", "space_group": "R-3c", "share_of_atoms": 0.275, "formation_energy_eV_per_atom": -1.779, "structure_is_by_analogy": true}, {"formula": "K2O", "space_group": "Fm-3m", "share_of_atoms": 0.225, "formation_energy_eV_per_atom": -1.214, "structure_is_from": "the Materials Project"}], "energy_above_that_mixture_meV_per_atom": 2}, "structure": {"cell": {"a": 7.354, "c": 5.196}, "sites": [["K", "2e", 0, 0.5, 0.5], ["K", "4j", 0.2552, 0.2552, 0], ["O", "2f", 0, 0.5, 0], ["I", "1b", 0, 0, 0.5], ["Br", "1d", 0.5, 0.5, 0.5]], "relaxed_in": "r²SCAN+rVV10", "before_relaxation": {"source": "a calculated one, made by putting other elements into a structure from the Materials Project or the Crystallography Open Database and relaxing it with the learned potential PET-OMat", "space_group": "P4/mmm", "cell": {"a": 7.548, "c": 5.351}, "sites": [["K", "2e", 0, 0.5, 0.5], ["K", "4j", 0.2538, 0.2538, 0], ["O", "2f", 0, 0.5, 0], ["I", "1b", 0, 0, 0.5], ["Br", "1d", 0.5, 0.5, 0.5]]}}, "notes_on_the_results": {"notes": ["No moments survive from a start with parallel spins.", "The band gap is direct, at Γ."], "on_the_method": {"known_error": "On compounds with a large volume per atom in our tests, it missed measured formation enthalpies by 0.06 eV per atom and volumes by 1.7% on average. Its competing phases and elements may have used any of our builds. Put on one zero, their energies agreed within 0.13 meV per atom in nine of ten, but about one magnetic run in fifty ended in another state."}}, "run_times": {"relaxation_and_ground_state": ["The learned potential PET-MAD, first guess at the structure, which DFT may not use (10 atoms): 10 s on 4 vCPUs (Intel Xeon).", "r²SCAN+rVV10 single point, 3 runs (10 atoms): from 6 s (45 k-points, spin-polarised) to 12 s (24 k-points) on 4 vCPUs, summing to 29 s.", "r²SCAN+rVV10 relaxation (10 atoms, 45 k-points, 4 steps): 10 s on 4 vCPUs (Intel Xeon).", "r²SCAN+rVV10 single point with band energies, 2 runs (10 atoms, 45 k-points): 7 s (bands at 3 k-points) and 15 s (bands at 43 k-points) on 4 vCPUs.", "r²SCAN+rVV10+SOC single point with band energies (10 atoms, 24 k-points, bands at 9 k-points): 9 s on 16 vCPUs (Intel Xeon).", "Together these used 7.1 vCPU-minutes."]}}